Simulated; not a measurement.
{"formula": "Pb2HfS4", "space_group": "Pbam", "property": "effective masses", "method": {"name": "r²SCAN+rVV10 without spin–orbit coupling or phonons, as the bare bands' conductivity masses, averaged over each edge's carriers at 300 K", "program": "The DFT code and BoltzTraP2 26.3.1", "known_error": "Without spin–orbit coupling, masses in compounds of Tl, Pb, Bi, Po or At can be far off, and in our tests on two lead chalcogenides were about four times the measured ones or more."}, "notes": ["A carrier's mass is the harmonic mean over directions.", "The distance to the next band is the least at one k-point, among the states within 0.1 eV of the edge.", "Spin–orbit coupling on its heavy atoms can change the masses markedly.", "Coordinates of k are in the reciprocal axes of the conventional cell.", "The remaining notes are on the crystal's structure and ground state.", "Without spin–orbit coupling, the gap in r²SCAN+rVV10 of a compound of Pb, Bi or Po can be far wider than the real one, as it is in PbTe and Bi₂Te₃.", "With spin–orbit coupling a gap in r²SCAN+rVV10 is usually too narrow, so it needn't be nearer the real one than the gap without."], "values": {"electron_mass_mₑ": 0.77, "electron_masses_by_direction_mₑ": {"along c": 0.42, "along a": 1.3, "along b": 1.4}, "electron_density_of_states_mass_mₑ": 1.6, "effective_density_of_conduction_states_at_300_K_per_cm3": 5.1e+19, "conduction_bottom_at": "near k = (0.29, 0, 0.5)", "distance_to_the_next_conduction_band_eV": 0.0, "hole_mass_mₑ": 0.34, "hole_masses_by_direction_mₑ": {"along a": 0.22, "along b": 0.45, "along c": 0.46}, "hole_density_of_states_mass_mₑ": 0.36, "effective_density_of_valence_states_at_300_K_per_cm3": 5.4e+18, "valence_top_at": "zone-boundary point k = (0, 0, 0.5)", "distance_to_the_next_valence_band_eV": 0.39}, "structure": {"cell": {"a": 7.374, "b": 12.076, "c": 3.846}, "sites": [["Pb", "4g", 0.1096, 0.3278, 0], ["Hf", "2b", 0, 0, 0.5], ["S", "4g", 0.2205, 0.0487, 0], ["S", "4h", 0.1174, 0.8028, 0.5]], "relaxed_in": "r²SCAN+rVV10", "starting_structure": "a calculated one from the Alexandria database"}, "ground_state": {"method": "r²SCAN+rVV10", "program": "dft", "energy_above_hull_meV_per_atom": 28, "magnetic_order": "none"}, "run_times": {"this_property": ["r²SCAN+rVV10 single point with band energies, 6 runs (14 atoms, 24 k-points): from 5 s (bands at 40 k-points) to 1.9 min (bands at 320 k-points) on 16 vCPUs, summing to 3.1 min.", "BoltzTraP2, band interpolation and Boltzmann transport (14 atoms, 5 bands, 734 irreducible k-points): 20 s on 4 vCPUs (Intel Xeon).", "Together these used 51 vCPU-minutes."]}}